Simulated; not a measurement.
{"material": "monolayer WSi₂N₄ on Re(0001)", "family": "contacts to monolayer semiconductors", "design": {"channel": "WSi2N4", "contact": "Re", "face": null}, "system": "monolayer WSi₂N₄ on Re(0001)", "channel": "WSi₂N₄", "contact": "Re", "contact_structure": "hcp", "contact_face": "(0001)", "method": "One unstrained sheet on a slab of the contact, relaxed in r²SCAN+rVV10 by our DFT code, with 0.1 eV of Gaussian smearing, from a structure that the learned potential PET-MAD had chosen and relaxed. The free sheet's HSE06 band edges, with spin–orbit shifts from r²SCAN in VASP, are placed by the electrostatic potential at the sheet's innermost atoms. The values are the cells' weighted mean.", "check_against_measurements": {"summary": "Against published spectra of 18 monolayers on clean conductors (such as those of Bruix et al.), hole barriers were 0.20 eV off (root mean square, and 0.64 at worst), and the change from one channel to another 0.13 eV off, while three monolayer transistors' electron barriers (Xing et al. and Liu et al.) were 0.16 to 0.63 eV under the calculated ones. The change from one contact to another is much less sure: in those spectra it was 0.23 eV off, no better than predicting no change (0.20), and in devices, mostly of thicker flakes that were calculated as one sheet, it was 0.34 eV off against 0.42, a gain that rests on one laboratory's series, with only 5 of 14 large calculated changes measured at half their size or more. One more measured contact gave no result, as its relaxation didn't settle. A later comparison, with one spectrum each of MoSSe, WSSe, PtTe₂, phosphorene, arsenene and PbI₂ (such as that of Sakano et al.), was worse: their hole barriers were 0.38 eV off (0.73 for phosphorene), and a change of channel 0.41 eV, against 0.73 for predicting none. Beyond those, only the dichalcogenides of Mo and W, PtSe₂, InSe and GaSe were compared. The other properties, the metallic compounds and most of the other contacts weren't.", "properties": {"electron barrier": {"bar": "missed, with an error of 0.23 eV in a change of contact in spectra, against 0.20 for predicting no change, though it met the bar in devices and, over all the spectra, for a change of channel", "least_change_taken_as_resolved": "0.45 eV"}, "hole barrier": {"bar": "missed, with an error of 0.23 eV in a change of contact in spectra, against 0.20 for predicting no change, though it met the bar in devices and, over all the spectra, for a change of channel", "least_change_taken_as_resolved": "0.45 eV"}}, "failed": {"a barrier's change between two contacts, against spectra": "an error in a change of 0.23 eV, against a bar of 0.40 and 0.20 for predicting no change, though it beat that against devices"}}, "limits": "This is an ideal, clean and static contact to an undoped sheet, unlike a metal that is evaporated straight onto one. The free sheet's edges are moved rigidly, which leaves out the contact's screening of the gap and the mixing of their states. Barriers read from transistors can be far lower. Only pure Fe, Co and Ni have spin, and no charge density wave is looked for, though a contact's free top layer can relax into one. The sheet can shift one thin slab's work function by up to about 0.3 eV.", "definitions": "The electron barrier is the sheet's conduction edge less the Fermi level, and the hole barrier the Fermi level less its valence edge. The spacing is between the two facing planes of atoms. The work of separation parts the two without letting either relax.", "free_sheet": {"structure": "MoSi₂N₄ type (α₁)", "lattice_A": [2.892, 2.892], "ionisation_energy_eV": 5.548, "electron_affinity_eV": 2.854}, "values": {"electron_barrier_eV": 0.898, "hole_barrier_eV": 1.796, "work_function_of_slab_underside_eV": 5.04, "vacuum_level_change_on_adding_sheet_eV": -1.284, "rigid_work_of_separation_J_per_m2": 0.5, "spacing_between_outer_planes_A": 3.181}, "cells": [{"contact_thickness": "4 planes", "contact_strains": [0.0097, 0.0097], "area_A2": 86.91, "weight": 0.5, "values": {"electron_barrier_eV": 0.841, "hole_barrier_eV": 1.853, "work_function_of_slab_underside_eV": 5.037, "vacuum_level_change_on_adding_sheet_eV": -1.339, "rigid_work_of_separation_J_per_m2": 0.509, "spacing_between_outer_planes_A": 3.154}, "largest_force_eV_per_A": 0.033, "structure_from_learned_potential": {"cell_A": [[0.0, 10.018, 0.0], [-8.676, -5.009, 0.0], [0.0, 0.0, 30.136]], "symbols": ["W", "N", "Si", "N", "N", "Si", "N", "W", "N", "Si", "N", "N", "Si", "N", "W", "N", "Si", "N", "N", "Si", "N", "W", "N", "Si", "N", "N", "Si", "N", "W", "N", "Si", "N", "N", "Si", "N", "W", "N", "Si", "N", "N", "Si", "N", "W", "N", "Si", "N", "N", "Si", "N", "W", "N", "Si", "N", "N", "Si", "N", "W", "N", "Si", "N", "N", "Si", "N", "W", "N", "Si", "N", "N", "Si", "N", "W", "N", "Si", "N", "N", "Si", "N", "W", "N", "Si", "N", "N", "Si", "N", "Re", "Re", "Re", "Re", "Re", "Re", "Re", "Re", "Re", "Re", "Re", "Re", "Re", "Re", "Re", "Re", "Re", "Re", "Re", "Re", "Re", "Re", "Re", "Re", "Re", "Re", "Re", "Re", "Re", "Re", "Re", "Re", "Re", "Re", "Re", "Re", "Re", "Re", "Re", "Re", "Re", "Re", "Re", "Re", "Re", "Re", "Re", "Re", "Re", "Re", "Re", "Re"], "positions_A": [[-7.237, 5.846, 19.629], [-7.238, 7.513, 20.895], [-7.236, 7.508, 22.625], [-5.79, 6.674, 23.133], [-7.243, 7.526, 18.346], [-7.259, 7.527, 16.64], [-5.826, 6.677, 16.119], [-4.345, 5.844, 19.641], [-4.348, 7.514, 20.899], [-4.345, 7.51, 22.628], [-2.898, 6.676, 23.136], [-4.353, 7.509, 18.352], [-4.364, 7.497, 16.646], [-2.915, 6.66, 16.152], [-5.793, 8.349, 19.623], [-5.79, 10.014, 20.891], [-5.79, 10.012, 22.622], [-4.344, 9.18, 23.131], [-5.79, 10.015, 18.324], [-5.79, 10.013, 16.609], [-4.358, 9.148, 16.076], [-7.231, 10.85, 19.623], [-7.233, 12.519, 20.896], [-7.236, 12.516, 22.625], [-5.791, 11.681, 23.131], [-7.218, 12.517, 18.348], [-7.209, 12.528, 16.643], [-5.757, 11.686, 16.077], [-2.9, 8.341, 19.631], [-2.9, 10.012, 20.895], [-2.899, 10.013, 22.625], [-1.452, 9.18, 23.133], [-2.909, 10.001, 18.347], [-2.902, 9.984, 16.641], [-1.453, 9.153, 16.139], [-4.346, 10.845, 19.623], [-4.347, 12.514, 20.899], [-4.345, 12.516, 22.628], [-2.898, 11.682, 23.133], [-4.339, 12.512, 18.353], [-4.324, 12.507, 16.647], [-2.884, 11.65, 16.12], [-5.785, 13.355, 19.632], [-5.794, 15.026, 20.901], [-5.791, 15.021, 22.629], [-4.345, 14.186, 23.136], [-5.781, 15.031, 18.363], [-5.781, 15.027, 16.662], [-4.324, 14.179, 16.153], [-0.001, 8.344, 19.629], [-0.007, 10.015, 20.896], [-0.007, 10.013, 22.626], [1.439, 9.177, 23.133], [-0.006, 10.015, 18.355], [-0.007, 10.013, 16.653], [1.461, 9.19, 16.139], [-1.456, 10.846, 19.628], [-1.453, 12.515, 20.9], [-1.452, 12.516, 22.629], [-0.004, 11.682, 23.132], [-1.463, 12.523, 18.362], [-1.462, 12.523, 16.66], [-0.028, 11.695, 16.138], [-2.901, 13.352, 19.642], [-2.899, 15.024, 20.908], [-2.898, 15.021, 22.634], [-1.45, 14.187, 23.136], [-2.898, 15.024, 18.381], [-2.898, 15.022, 16.682], [-1.455, 14.208, 16.152], [-0.009, 13.357, 19.631], [-0.002, 15.024, 20.899], [-0.005, 15.021, 22.628], [1.442, 14.187, 23.131], [-0.003, 15.032, 18.352], [-0.007, 15.045, 16.647], [1.421, 14.214, 16.075], [-1.449, 15.857, 19.642], [-1.45, 17.529, 20.901], [-1.452, 17.527, 22.629], [-0.006, 16.692, 23.133], [-1.45, 17.517, 18.363], [-1.452, 17.515, 16.661], [0.015, 16.72, 16.121], [-0.003, -0.003, 13.439], [-0.63, 2.655, 13.47], [-2.696, 0.859, 13.493], [-4.625, -1.101, 13.546], [-6.586, -3.111, 13.494], [-1.337, 5.332, 13.472], [-3.392, 3.494, 13.472], [-5.418, 1.554, 13.544], [-7.322, -0.462, 13.545], [-1.993, 8.145, 13.468], [-3.956, 6.194, 13.473], [-6.063, 4.218, 13.469], [-8.078, 2.244, 13.493], [-1.557, -0.385, 11.391], [-2.224, 2.312, 11.391], [-4.227, 0.385, 11.391], [-6.229, -1.541, 11.391], [-8.231, -3.468, 11.391], [-2.892, 5.009, 11.391], [-4.894, 3.082, 11.391], [-6.896, 1.156, 11.391], [-0.222, 4.238, 11.391], [-3.559, 7.706, 11.391], [-5.561, 5.779, 11.391], [-7.563, 3.853, 11.391], [-0.89, 6.935, 11.391], [0.0, 0.0, 9.091], [-0.667, 2.697, 9.091], [-2.669, 0.771, 9.091], [-4.672, -1.156, 9.091], [-6.674, -3.082, 9.091], [-1.335, 5.394, 9.091], [-3.337, 3.468, 9.091], [-5.339, 1.541, 9.091], [-7.341, -0.385, 9.091], [-2.002, 8.091, 9.091], [-4.004, 6.165, 9.091], [-6.006, 4.238, 9.091], [-8.008, 2.312, 9.091], [-1.557, -0.385, 7.0], [-2.224, 2.312, 7.0], [-4.227, 0.385, 7.0], [-6.229, -1.541, 7.0], [-8.231, -3.468, 7.0], [-2.892, 5.009, 7.0], [-4.894, 3.082, 7.0], [-6.896, 1.156, 7.0], [-0.222, 4.238, 7.0], [-3.559, 7.706, 7.0], [-5.561, 5.779, 7.0], [-7.563, 3.853, 7.0], [-0.89, 6.935, 7.0]]}, "structure_after_dft": {"cell_A": [[0.0, 10.018, 0.0], [-8.676, -5.009, 0.0], [0.0, 0.0, 30.136]], "symbols": ["W", "N", "Si", "N", "N", "Si", "N", "W", "N", "Si", "N", "N", "Si", "N", "W", "N", "Si", "N", "N", "Si", "N", "W", "N", "Si", "N", "N", "Si", "N", "W", "N", "Si", "N", "N", "Si", "N", "W", "N", "Si", "N", "N", "Si", "N", "W", "N", "Si", "N", "N", "Si", "N", "W", "N", "Si", "N", "N", "Si", "N", "W", "N", "Si", "N", "N", "Si", "N", "W", "N", "Si", "N", "N", "Si", "N", "W", "N", "Si", "N", "N", "Si", "N", "W", "N", "Si", "N", "N", "Si", "N", "Re", "Re", "Re", "Re", "Re", "Re", "Re", "Re", "Re", "Re", "Re", "Re", "Re", "Re", "Re", "Re", "Re", "Re", "Re", "Re", "Re", "Re", "Re", "Re", "Re", "Re", "Re", "Re", "Re", "Re", "Re", "Re", "Re", "Re", "Re", "Re", "Re", "Re", "Re", "Re", "Re", "Re", "Re", "Re", "Re", "Re", "Re", "Re", "Re", "Re", "Re", "Re"], "positions_A": [[-7.254, 5.822, 19.782], [-7.254, 7.491, 21.032], [-7.254, 7.49, 22.766], [-5.808, 6.655, 23.26], [-7.256, 7.494, 18.528], [-7.26, 7.495, 16.795], [-5.817, 6.658, 16.311], [-4.362, 5.821, 19.783], [-4.363, 7.491, 21.032], [-4.362, 7.49, 22.766], [-2.917, 6.655, 23.261], [-4.364, 7.49, 18.528], [-4.366, 7.488, 16.793], [-2.919, 6.652, 16.319], [-5.809, 8.326, 19.778], [-5.808, 9.994, 21.03], [-5.808, 9.994, 22.765], [-4.363, 9.159, 23.26], [-5.808, 9.994, 18.52], [-5.808, 9.994, 16.782], [-4.366, 9.152, 16.292], [-7.252, 10.828, 19.779], [-7.252, 12.498, 21.032], [-7.254, 12.498, 22.766], [-5.808, 11.663, 23.26], [-7.249, 12.498, 18.529], [-7.246, 12.5, 16.795], [-5.8, 11.664, 16.294], [-2.917, 8.323, 19.781], [-2.918, 9.993, 21.032], [-2.917, 9.994, 22.766], [-1.471, 9.159, 23.261], [-2.919, 9.99, 18.528], [-2.918, 9.986, 16.794], [-1.469, 9.152, 16.32], [-4.363, 10.828, 19.778], [-4.363, 12.497, 21.032], [-4.362, 12.498, 22.767], [-2.916, 11.663, 23.26], [-4.361, 12.497, 18.528], [-4.359, 12.496, 16.793], [-2.914, 11.654, 16.311], [-5.806, 13.334, 19.781], [-5.808, 15.004, 21.033], [-5.808, 15.003, 22.767], [-4.362, 14.168, 23.261], [-5.806, 15.006, 18.533], [-5.807, 15.006, 16.801], [-4.36, 14.167, 16.32], [-0.023, 8.323, 19.782], [-0.024, 9.994, 21.033], [-0.024, 9.994, 22.767], [1.421, 9.159, 23.261], [-0.025, 9.994, 18.535], [-0.025, 9.993, 16.806], [1.425, 9.163, 16.322], [-1.472, 10.828, 19.782], [-1.471, 12.498, 21.033], [-1.47, 12.498, 22.768], [-0.024, 11.664, 23.261], [-1.474, 12.498, 18.534], [-1.474, 12.497, 16.801], [-0.03, 11.664, 16.321], [-2.917, 13.333, 19.783], [-2.916, 15.003, 21.034], [-2.916, 15.003, 22.768], [-1.47, 14.168, 23.261], [-2.916, 15.003, 18.535], [-2.916, 15.002, 16.801], [-1.47, 14.17, 16.321], [-0.025, 13.334, 19.782], [-0.023, 15.003, 21.032], [-0.024, 15.003, 22.767], [1.422, 14.168, 23.26], [-0.023, 15.004, 18.529], [-0.024, 15.006, 16.794], [1.418, 14.175, 16.294], [-1.47, 15.837, 19.783], [-1.47, 17.507, 21.033], [-1.47, 17.507, 22.767], [-0.024, 16.672, 23.26], [-1.469, 17.504, 18.533], [-1.468, 17.504, 16.801], [-0.017, 16.678, 16.313], [0.001, 0.002, 13.145], [-0.652, 2.69, 13.151], [-2.669, 0.796, 13.16], [-4.659, -1.142, 13.176], [-6.65, -3.095, 13.16], [-1.335, 5.388, 13.149], [-3.345, 3.473, 13.15], [-5.358, 1.544, 13.173], [-7.336, -0.404, 13.173], [-2.001, 8.111, 13.152], [-3.994, 6.169, 13.152], [-6.019, 4.229, 13.15], [-8.03, 2.3, 13.157], [-1.557, -0.385, 11.097], [-2.224, 2.312, 11.097], [-4.227, 0.385, 11.097], [-6.229, -1.541, 11.097], [-8.231, -3.468, 11.097], [-2.892, 5.009, 11.097], [-4.894, 3.082, 11.097], [-6.896, 1.156, 11.097], [-0.222, 4.238, 11.097], [-3.559, 7.706, 11.097], [-5.561, 5.779, 11.097], [-7.563, 3.853, 11.097], [-0.89, 6.935, 11.097], [0.0, 0.0, 8.775], [-0.667, 2.697, 8.775], [-2.669, 0.771, 8.775], [-4.672, -1.156, 8.775], [-6.674, -3.082, 8.775], [-1.335, 5.394, 8.775], [-3.337, 3.468, 8.775], [-5.339, 1.541, 8.775], [-7.341, -0.385, 8.775], [-2.002, 8.091, 8.775], [-4.004, 6.165, 8.775], [-6.006, 4.238, 8.775], [-8.008, 2.312, 8.775], [-1.557, -0.385, 6.707], [-2.224, 2.312, 6.707], [-4.227, 0.385, 6.707], [-6.229, -1.541, 6.707], [-8.231, -3.468, 6.707], [-2.892, 5.009, 6.707], [-4.894, 3.082, 6.707], [-6.896, 1.156, 6.707], [-0.222, 4.238, 6.707], [-3.559, 7.706, 6.707], [-5.561, 5.779, 6.707], [-7.563, 3.853, 6.707], [-0.89, 6.935, 6.707]]}}, {"contact_thickness": "5 planes", "contact_strains": [0.0097, 0.0097], "area_A2": 86.91, "weight": 0.5, "values": {"electron_barrier_eV": 0.955, "hole_barrier_eV": 1.739, "work_function_of_slab_underside_eV": 5.043, "vacuum_level_change_on_adding_sheet_eV": -1.228, "rigid_work_of_separation_J_per_m2": 0.491, "spacing_between_outer_planes_A": 3.208}, "largest_force_eV_per_A": 0.006, "structure_from_learned_potential": {"cell_A": [[0.0, 10.018, 0.0], [-8.676, -5.009, 0.0], [0.0, 0.0, 32.381]], "symbols": ["W", "N", "Si", "N", "N", "Si", "N", "W", "N", "Si", "N", "N", "Si", "N", "W", "N", "Si", "N", "N", "Si", "N", "W", "N", "Si", "N", "N", "Si", "N", "W", "N", "Si", "N", "N", "Si", "N", "W", "N", "Si", "N", "N", "Si", "N", "W", "N", "Si", "N", "N", "Si", "N", "W", "N", "Si", "N", "N", "Si", "N", "W", "N", "Si", "N", "N", "Si", "N", "W", "N", "Si", "N", "N", "Si", "N", "W", "N", "Si", "N", "N", "Si", "N", "W", "N", "Si", "N", "N", "Si", "N", "Re", "Re", "Re", "Re", "Re", "Re", "Re", "Re", "Re", "Re", "Re", "Re", "Re", "Re", "Re", "Re", "Re", "Re", "Re", "Re", "Re", "Re", "Re", "Re", "Re", "Re", "Re", "Re", "Re", "Re", "Re", "Re", "Re", "Re", "Re", "Re", "Re", "Re", "Re", "Re", "Re", "Re", "Re", "Re", "Re", "Re", "Re", "Re", "Re", "Re", "Re", "Re", "Re", "Re", "Re", "Re", "Re", "Re", "Re", "Re", "Re", "Re", "Re", "Re", "Re"], "positions_A": [[-8.468, 4.118, 21.877], [-8.475, 5.79, 23.146], [-8.472, 5.786, 24.874], [-7.026, 4.951, 25.381], [-8.464, 5.794, 20.609], [-8.464, 5.79, 18.906], [-7.008, 4.942, 18.4], [-5.582, 4.116, 21.887], [-5.58, 5.788, 23.154], [-5.58, 5.787, 24.88], [-4.131, 4.952, 25.381], [-5.58, 5.787, 20.626], [-5.581, 5.784, 18.927], [-4.137, 4.971, 18.398], [-7.027, 6.626, 21.886], [-7.029, 8.296, 23.144], [-7.026, 8.292, 24.872], [-5.58, 7.459, 25.381], [-7.035, 8.289, 20.597], [-7.046, 8.276, 18.89], [-5.597, 7.44, 18.397], [-8.475, 9.13, 21.868], [-8.472, 10.796, 23.137], [-8.472, 10.795, 24.867], [-7.026, 9.963, 25.376], [-8.472, 10.796, 20.571], [-8.471, 10.793, 18.857], [-7.039, 9.929, 18.324], [-4.13, 6.621, 21.887], [-4.132, 8.294, 23.146], [-4.134, 8.292, 24.875], [-2.687, 7.457, 25.379], [-4.132, 8.28, 20.608], [-4.135, 8.278, 18.905], [-2.667, 7.482, 18.366], [-5.582, 9.122, 21.876], [-5.582, 10.794, 23.141], [-5.58, 10.796, 24.87], [-4.133, 9.963, 25.378], [-5.59, 10.782, 20.593], [-5.584, 10.765, 18.887], [-4.135, 9.934, 18.386], [-7.028, 11.626, 21.87], [-7.028, 13.296, 23.145], [-7.026, 13.299, 24.874], [-5.579, 12.465, 25.379], [-7.02, 13.293, 20.6], [-7.007, 13.288, 18.894], [-5.566, 12.431, 18.367], [-1.237, 6.623, 21.87], [-1.24, 8.292, 23.142], [-1.242, 8.291, 24.871], [0.204, 7.455, 25.377], [-1.226, 8.29, 20.595], [-1.216, 8.299, 18.89], [0.236, 7.457, 18.328], [-2.683, 9.125, 21.875], [-2.689, 10.797, 23.142], [-2.688, 10.796, 24.871], [-1.242, 9.96, 25.378], [-2.688, 10.796, 20.601], [-2.69, 10.793, 18.898], [-1.223, 9.969, 18.387], [-4.138, 11.628, 21.874], [-4.134, 13.297, 23.146], [-4.133, 13.299, 24.874], [-2.686, 12.465, 25.378], [-4.144, 13.305, 20.608], [-4.144, 13.304, 18.905], [-2.71, 12.475, 18.383], [-1.243, 11.636, 21.874], [-1.244, 13.303, 23.14], [-1.242, 13.3, 24.87], [0.204, 12.466, 25.378], [-1.25, 13.316, 20.592], [-1.266, 13.315, 18.886], [0.168, 12.465, 18.363], [-2.69, 14.139, 21.876], [-2.684, 15.806, 23.145], [-2.686, 15.804, 24.873], [-1.24, 14.97, 25.376], [-2.684, 15.813, 20.598], [-2.688, 15.825, 18.892], [-1.259, 14.994, 18.324], [-0.053, -0.018, 15.697], [-0.582, 2.669, 15.725], [-2.67, 0.767, 15.67], [-4.664, -1.104, 15.696], [-6.625, -3.053, 15.703], [-1.319, 5.319, 15.774], [-3.3, 3.425, 15.699], [-5.365, 1.627, 15.722], [-7.297, -0.329, 15.773], [-2.072, 8.026, 15.722], [-4.008, 6.103, 15.702], [-6.059, 4.263, 15.7], [-8.088, 2.325, 15.77], [-1.557, -0.385, 13.609], [-2.224, 2.312, 13.609], [-4.227, 0.385, 13.609], [-6.229, -1.541, 13.609], [-8.231, -3.468, 13.609], [-2.892, 5.009, 13.609], [-4.894, 3.082, 13.609], [-6.896, 1.156, 13.609], [-0.222, 4.238, 13.609], [-3.559, 7.706, 13.609], [-5.561, 5.779, 13.609], [-7.563, 3.853, 13.609], [-0.89, 6.935, 13.609], [0.0, 0.0, 11.362], [-0.667, 2.697, 11.362], [-2.669, 0.771, 11.362], [-4.672, -1.156, 11.362], [-6.674, -3.082, 11.362], [-1.335, 5.394, 11.362], [-3.337, 3.468, 11.362], [-5.339, 1.541, 11.362], [-7.341, -0.385, 11.362], [-2.002, 8.091, 11.362], [-4.004, 6.165, 11.362], [-6.006, 4.238, 11.362], [-8.008, 2.312, 11.362], [-1.557, -0.385, 9.097], [-2.224, 2.312, 9.097], [-4.227, 0.385, 9.097], [-6.229, -1.541, 9.097], [-8.231, -3.468, 9.097], [-2.892, 5.009, 9.097], [-4.894, 3.082, 9.097], [-6.896, 1.156, 9.097], [-0.222, 4.238, 9.097], [-3.559, 7.706, 9.097], [-5.561, 5.779, 9.097], [-7.563, 3.853, 9.097], [-0.89, 6.935, 9.097], [0.0, 0.0, 7.0], [-0.667, 2.697, 7.0], [-2.669, 0.771, 7.0], [-4.672, -1.156, 7.0], [-6.674, -3.082, 7.0], [-1.335, 5.394, 7.0], [-3.337, 3.468, 7.0], [-5.339, 1.541, 7.0], [-7.341, -0.385, 7.0], [-2.002, 8.091, 7.0], [-4.004, 6.165, 7.0], [-6.006, 4.238, 7.0], [-8.008, 2.312, 7.0]]}, "structure_after_dft": {"cell_A": [[0.0, 10.018, 0.0], [-8.676, -5.009, 0.0], [0.0, 0.0, 32.381]], "symbols": ["W", "N", "Si", "N", "N", "Si", "N", "W", "N", "Si", "N", "N", "Si", "N", "W", "N", "Si", "N", "N", "Si", "N", "W", "N", "Si", "N", "N", "Si", "N", "W", "N", "Si", "N", "N", "Si", "N", "W", "N", "Si", "N", "N", "Si", "N", "W", "N", "Si", "N", "N", "Si", "N", "W", "N", "Si", "N", "N", "Si", "N", "W", "N", "Si", "N", "N", "Si", "N", "W", "N", "Si", "N", "N", "Si", "N", "W", "N", "Si", "N", "N", "Si", "N", "W", "N", "Si", "N", "N", "Si", "N", "Re", "Re", "Re", "Re", "Re", "Re", "Re", "Re", "Re", "Re", "Re", "Re", "Re", "Re", "Re", "Re", "Re", "Re", "Re", "Re", "Re", "Re", "Re", "Re", "Re", "Re", "Re", "Re", "Re", "Re", "Re", "Re", "Re", "Re", "Re", "Re", "Re", "Re", "Re", "Re", "Re", "Re", "Re", "Re", "Re", "Re", "Re", "Re", "Re", "Re", "Re", "Re", "Re", "Re", "Re", "Re", "Re", "Re", "Re", "Re", "Re", "Re", "Re", "Re", "Re"], "positions_A": [[-8.484, 4.093, 22.068], [-8.486, 5.763, 23.319], [-8.485, 5.762, 25.053], [-7.04, 4.927, 25.547], [-8.484, 5.765, 20.82], [-8.484, 5.766, 19.087], [-7.037, 4.927, 18.606], [-5.594, 4.092, 22.07], [-5.594, 5.762, 23.321], [-5.594, 5.762, 25.054], [-4.147, 4.927, 25.547], [-5.593, 5.762, 20.822], [-5.594, 5.762, 19.088], [-4.148, 4.93, 18.606], [-7.039, 6.598, 22.07], [-7.04, 8.268, 23.318], [-7.04, 8.267, 25.052], [-5.594, 7.432, 25.547], [-7.041, 8.267, 20.815], [-7.044, 8.265, 19.079], [-5.596, 7.43, 18.605], [-8.486, 9.102, 22.065], [-8.485, 10.771, 23.316], [-8.485, 10.771, 25.051], [-7.04, 9.936, 25.546], [-8.485, 10.771, 20.808], [-8.485, 10.771, 19.069], [-7.043, 9.93, 18.58], [-4.147, 6.596, 22.07], [-4.147, 8.266, 23.319], [-4.148, 8.267, 25.053], [-2.701, 7.432, 25.546], [-4.146, 8.264, 20.82], [-4.146, 8.264, 19.087], [-2.695, 7.438, 18.599], [-5.594, 9.1, 22.068], [-5.595, 10.77, 23.318], [-5.594, 10.771, 25.052], [-4.148, 9.936, 25.546], [-5.596, 10.767, 20.815], [-5.595, 10.764, 19.08], [-4.146, 9.93, 18.606], [-7.04, 11.605, 22.065], [-7.04, 13.274, 23.318], [-7.04, 13.275, 25.053], [-5.594, 12.44, 25.546], [-7.038, 13.274, 20.815], [-7.036, 13.273, 19.08], [-5.591, 12.432, 18.597], [-1.254, 6.597, 22.066], [-1.254, 8.266, 23.318], [-1.256, 8.266, 25.052], [0.19, 7.431, 25.546], [-1.251, 8.266, 20.816], [-1.248, 8.269, 19.082], [0.198, 7.432, 18.582], [-2.7, 9.1, 22.068], [-2.702, 10.771, 23.319], [-2.702, 10.771, 25.053], [-1.256, 9.936, 25.546], [-2.702, 10.771, 20.821], [-2.702, 10.771, 19.091], [-1.252, 9.94, 18.607], [-4.149, 11.605, 22.068], [-4.148, 13.275, 23.32], [-4.147, 13.275, 25.053], [-2.701, 12.441, 25.546], [-4.151, 13.276, 20.82], [-4.151, 13.275, 19.087], [-2.707, 12.442, 18.606], [-1.256, 11.607, 22.068], [-1.256, 13.277, 23.318], [-1.256, 13.276, 25.052], [0.19, 12.441, 25.546], [-1.258, 13.28, 20.815], [-1.261, 13.28, 19.08], [0.181, 12.444, 18.597], [-2.702, 14.111, 22.068], [-2.7, 15.78, 23.319], [-2.701, 15.78, 25.053], [-1.255, 14.945, 25.546], [-2.7, 15.781, 20.816], [-2.701, 15.784, 19.08], [-1.259, 14.952, 18.581], [-0.015, -0.011, 15.382], [-0.641, 2.682, 15.391], [-2.668, 0.771, 15.374], [-4.671, -1.135, 15.383], [-6.662, -3.078, 15.384], [-1.33, 5.372, 15.408], [-3.32, 3.458, 15.383], [-5.34, 1.57, 15.391], [-7.326, -0.369, 15.409], [-2.028, 8.077, 15.389], [-4.006, 6.154, 15.382], [-6.016, 4.245, 15.382], [-8.032, 2.316, 15.407], [-1.557, -0.385, 13.302], [-2.224, 2.312, 13.302], [-4.227, 0.385, 13.302], [-6.229, -1.541, 13.302], [-8.231, -3.468, 13.302], [-2.892, 5.009, 13.302], [-4.894, 3.082, 13.302], [-6.896, 1.156, 13.302], [-0.222, 4.238, 13.302], [-3.559, 7.706, 13.302], [-5.561, 5.779, 13.302], [-7.563, 3.853, 13.302], [-0.89, 6.935, 13.302], [0.0, 0.0, 11.048], [-0.667, 2.697, 11.048], [-2.669, 0.771, 11.048], [-4.672, -1.156, 11.048], [-6.674, -3.082, 11.048], [-1.335, 5.394, 11.048], [-3.337, 3.468, 11.048], [-5.339, 1.541, 11.048], [-7.341, -0.385, 11.048], [-2.002, 8.091, 11.048], [-4.004, 6.165, 11.048], [-6.006, 4.238, 11.048], [-8.008, 2.312, 11.048], [-1.557, -0.385, 8.803], [-2.224, 2.312, 8.803], [-4.227, 0.385, 8.803], [-6.229, -1.541, 8.803], [-8.231, -3.468, 8.803], [-2.892, 5.009, 8.803], [-4.894, 3.082, 8.803], [-6.896, 1.156, 8.803], [-0.222, 4.238, 8.803], [-3.559, 7.706, 8.803], [-5.561, 5.779, 8.803], [-7.563, 3.853, 8.803], [-0.89, 6.935, 8.803], [0.0, 0.0, 6.7], [-0.667, 2.697, 6.7], [-2.669, 0.771, 6.7], [-4.672, -1.156, 6.7], [-6.674, -3.082, 6.7], [-1.335, 5.394, 6.7], [-3.337, 3.468, 6.7], [-5.339, 1.541, 6.7], [-7.341, -0.385, 6.7], [-2.002, 8.091, 6.7], [-4.004, 6.165, 6.7], [-6.006, 4.238, 6.7], [-8.008, 2.312, 6.7]]}}], "run_times": ["starting structure from the learned potential PET-MAD, 2 runs (136 to 149 atoms): 106 to 202 s each on 16 vCPUs (AMD EPYC).", "r²SCAN+rVV10 relaxation in our DFT code, 2 runs (136 to 149 atoms): 391 to 805 s each on 60 vCPUs (AMD EPYC).", "r²SCAN+rVV10 single point in our DFT code, 2 runs (136 to 149 atoms): 231 to 408 s each on 60 vCPUs (AMD EPYC).", "r²SCAN+rVV10 single points on the whole and its two parts in our DFT code, 2 runs (136 to 149 atoms): 193 to 210 s each on 60 vCPUs (Intel Xeon)."]}